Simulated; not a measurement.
{"defect": "a dangling bond on O, backed by two Hf", "passivant": "Cl in place of the O", "place": "1.2 Å into the amorphous HfO₂ from interface 2, monolayer MoS₂ over amorphous HfO₂", "stack": "amorphous HfO₂ on monolayer MoS₂", "series": ["one dangling bond's passivants (at H195, a dangling bond on O, backed by two Hf) in a stack of amorphous HfO₂ on monolayer MoS₂, by the passivant", "Cl in place of the O on the dangling bonds in a stack of amorphous HfO₂ on monolayer MoS₂"], "model": "The clean cell has 198 atoms and is 12.7 × 11.0 Å in the plane. It repeats 6 Å of monolayer MoS₂ and 13 Å of amorphous HfO₂, with no vacuum. The periodic stack alternates unstrained monolayer MoS₂ with amorphous HfO₂, whose outermost O atoms are 11 Å apart, across van der Waals gaps. One S atom has a weak bond of 2.9 Å to an exposed Hf. The oxide's faces have 2.9 hydroxyl groups per nm². The oxide was melted and quenched alone, between flat walls, on the learned potential NEP89, and then annealed on the learned potential PET-MAD, while a restraint kept the film from polarising along the normal. This one was chosen from 8 that r²SCAN+rVV10 relaxed, by their energies, gaps, built-in fields and odd coordinations. r²SCAN+rVV10 aged it by keeping whichever of 252 local disturbances lowered it without ordering the glass further, and relaxed its atoms and its period. It is one model of many possible local structures.", "method": "Plane-wave PAW DFT in our DFT code, with waves that fade out about a cutoff of 510 eV and end at 561, the one k-point (¼, ¼, ¼) and 0.01 eV of Gaussian smearing. The meta-GGA r²SCAN and the screened hybrid HSE06 each relaxed all the atoms, at a fixed lattice. In this stack r²SCAN has rVV10 and HSE06 has D3(BJ), and the others have no dispersion. In the model that corrects for periodic images, the sheet has its bulk crystal's permittivities over one layer's spacing, and a further 0.6 Å of vacuum, with smoothed edges, parts it from the insulator on each side. That width was fitted to the far atoms' potentials in 58 charged states of such stacks with glasses, and in five with h-BN. The learned potential PET-MAD, which knows no charge, relaxed 9 starts of the bare defect and 12 with the passivant, and proposed their forms. Rough neutral single points, and then the relaxed states' orbitals, suggested which charges could be stable with the Fermi level between about -0.9 and 3.7 eV on HSE06's scale below. No charge past ±4 was tried, nor past ±2 in a cell that differs from the clean one only by an O atom or an added H. r²SCAN relaxed the likeliest forms, and any that were built by rule, with the charge +1, 0 or −1 when bare and +4, +3, +1 or 0 with the passivant. HSE06 relaxed the lowest of them, and further starts. Each charge's lowest state was then solved again with a free spin and a search for lower electronic states. A charge counts only if it stays at the defect, and its periodic images are removed by this study's own solution of Komsa and Pasquarello's model for layered dielectrics. The single points are only of the charges that HSE06 holds. So small a cell can't show a shallow level. A layer's band edges are calculated apart, in the same functional on a k-mesh, and lined up by the potential at its inner atoms. They are the bulk material's, and lack a thin layer's confinement, though a monolayer's are those of the lone sheet. A crystal's have r²SCAN's shift from spin–orbit coupling, which nothing else has, and a glass's lie in the tails of its bands. No energy has vibrations or temperature.", "known_errors": "Against 10 measured activation energies of H₂'s reaction with dangling bonds and of the H's loss, with zero-point terms, HSE06 was 0.35 eV off on average (16% of their size). That missed our marks, but beat predicting no change between like cases. The others' mean misses were: HISS 0.36 eV (17%), r²SCAN 0.39 eV (18%). At the Si and Ge of a channel, its barriers counted from H₂ in the gas were on average 0.33 eV too low (21%), and its energies to free an H atom 0.48 eV too high (18%). Some of the measured barriers count from H₂ dissolved in the oxide, which could move that first error by 0.1 eV (6%) either way. Those are all in Si, SiGe, SiC or SiO₂, and no other material's, passivant's or step's energy was checked. r²SCAN's anharmonic X–H stretches were on average 2.6% from 12 measured ones, some of them on free surfaces. That failed our check, as it did no better between like cases than predicting no change. Against 10 measured levels of dangling bonds at Si and SiC under SiO₂, HSE06 was 0.58 eV off on average (28% of the gap). That failed our check, as it did no better between like cases than predicting no change. On Si its +1/0 levels were on average 0.31 eV too low (28%), and its 0/−1 levels 0.13 eV too high (12%). On SiC those of a C adatom over a second-layer C, which may not be the measured centre, were 2.01 eV too high (62%). Against 46 measured levels of main-group defects in bulk crystals, placed in the middle of such stacks' channels, HSE06 gave a value for 43, and was 0.13 eV off on average (7% of the gap). That missed our marks, but beat predicting no change between like cases. Against 24 measured levels of transition metals placed likewise, HSE06 was 0.18 eV off on average (13% of the gap). That passed our check. Against 9 measured levels in insulators, which are less surely assigned, HSE06 gave a value for 7, and was 0.54 eV off on average (8% of the insulator's calculated gap), mostly too low. That missed our marks, but beat predicting no change between like cases. Against 36 measured valence offsets at insulators, HSE06 was 0.73 eV off on average (36% of their size), mostly too low. That missed our marks, but beat predicting no change between like cases. HSE06's isotropic hyperfine couplings were a median of 22% from 9 measured ones. That missed our marks, but beat predicting no change between like cases. A 4×4 k-mesh moved r²SCAN's formation energies of seven defects by up to 0.03 eV (about 1%) in a stack on Si that is 12 Å wide, and a Si vacancy's by 0.18 eV (about 5%) in one of 11 Å. The search for forms had one round unless the method says two, and it can miss a lower one, above all in a glass. After one round, a harder search put some charge over 0.1 eV lower in r²SCAN in 18 of 70 random defects, by 0.55 eV on average (19% of those formation energies) and up to 1.3. After two, a third round did so in 8 of 50 others, by 0.47 eV on average (23% of those formation energies) and up to 1.0. A state with fewer than two unpaired electrons had our DFT code's light search for lower electronic states, and its standard one lowered none of 180 such states. In 139 defects, VASP's r²SCAN levels on the same structures differed by 0.02 eV on average (0.8% of the first layer's HSE06 gap). In 73 cases drawn at random, a wider search from another seed found a passivated form over 0.1 eV lower in r²SCAN for 21, by up to 3.44 eV (74% of its binding energy). In 69 cases, VASP's r²SCAN binding energy on the same structures differed by 0.03 eV on average (0.5%).", "notes": ["Where a charge has rebonded, that goes into its binding and reaction energies too.", "Bare: In HSE06's charge +1 every held start rebonded, so that the defect left the site at which it was made, or spread into the glass. A level to a charge that stayed includes that rearrangement, which needn't be undone when the carrier returns.", "Bare: The defect may have further levels in its own layer's wider gap, since a charge whose orbital lies in the bands of monolayer MoS₂ can't be kept on it here.", "With the passivant: Other charges were tried only in r²SCAN, which gave none that HSE06 took up. This cell can't show a shallow level.", "With the passivant: The defect may have further levels in its own layer's wider gap, since a charge whose orbital lies in the bands of monolayer MoS₂ can't be kept on it here."], "conventions": "Edges, levels and orbitals count from each functional's own valence edge of monolayer MoS₂, where that layer comes nearest to the bare defect. A built-in field makes that edge vary with depth, which moves any energy that changes the charge. A binding energy is what it takes to remove the passivant, and a reaction energy is negative where passivation gives energy off. An energy at an edge or at mid-gap has the Fermi level there in monolayer MoS₂, and each defect in its lowest held charge. Atoms keep their numbers in the clean stack, added ones follow those, and z runs across the layers. Each near atom is at its periodic image nearest the defect, so a bond may cross the cell's edge. An IAO charge is an atom's charge in our DFT code's intrinsic atomic orbitals.", "band_edges_eV": {"HSE06": {"monolayer MoS₂": {"valence": 0.0, "conduction": 2.12}, "amorphous HfO₂": {"valence": -0.9, "conduction": 4.65}}, "HISS": {"monolayer MoS₂": {"valence": 0.0, "conduction": 2.14}, "amorphous HfO₂": {"valence": -1.33, "conduction": 5.03}}, "TASK": {"monolayer MoS₂": {"valence": 0.0, "conduction": 1.76}, "amorphous HfO₂": {"valence": -0.41, "conduction": 4.91}}, "r²SCAN": {"monolayer MoS₂": {"valence": 0.0, "conduction": 1.73}, "amorphous HfO₂": {"valence": -0.5, "conduction": 3.92}}}, "reaction_energy_at_mid-gap_eV": {"exchanging atoms with Cl₂ molecules and O₂ molecules": {"HSE06": -0.37, "HISS": -0.14, "r²SCAN": 0.09}}, "effect on the gap of monolayer MoS₂": {"bare, it has a deep level in the gap, with a charge that has rebonded; with the passivant, it is neutral across the gap": ["HSE06", "HISS"], "bare, it has a deep level in the gap; with the passivant, it is neutral across the gap": ["r²SCAN"]}, "lowest_held_charges_as_the_Fermi_level_rises_through_that_gap": {"bare": {"HSE06": ["+1", "−1"], "HISS": ["+1", "−1"], "TASK": ["+1", "−1"]}, "passivated": {"HSE06": ["0"], "HISS": ["0"], "r²SCAN": ["0"]}}, "charge_transition_levels_eV": {"bare": {"+1/0, which are never the lowest together in HSE06": {"HSE06": 0.92, "HISS": 1.03, "TASK": 0.49}, "+1/−1": {"HSE06": 0.59, "HISS": 0.66, "TASK": 0.25}, "0/−1, which are never the lowest together in HSE06": {"HSE06": 0.25, "HISS": 0.28, "TASK": 0.01, "r²SCAN": 0.02}}, "passivated": "No deep level was found."}, "agreement_of_the_functionals": {"all_give_the_reaction_with_the_elements_one_sign": false, "all_give_one_effect_on_the_gap": false}, "bare_at_mid-gap_in_HSE06": [{"charge": "−1", "net_spin_moment_mu_B": 0, "atoms": [{"atom": "O101", "bonds_angstrom": {"Hf85": 1.975, "Hf78": 2.022}, "bond_angles_degrees": [112.3], "iao_charge": -0.81, "iao_charge_in_the_clean_stack": -0.8}], "largest_move_of_a_host_atom_angstrom": {"within 5 Å": 0.25, "beyond": 0.08}, "included_correction_for_periodic_images_eV": 0.06}], "passivated_in_HSE06": [{"charge": "0", "net_spin_moment_mu_B": 0, "atoms": [{"atom": "Cl199", "bonds_angstrom": {"Hf78": 2.543, "Hf85": 2.578}, "bond_angles_degrees": [91.7], "iao_charge": -0.33}], "new_bonds_angstrom": {"Hf78–Cl199": 2.54, "Hf85–Cl199": 2.58}, "largest_move_of_a_host_atom_angstrom": {"within 5 Å": 0.2, "beyond": 0.16}, "included_correction_for_periodic_images_eV": -0.01, "near_atoms_angstrom": {"Cl199": [0.0, 0.0, 0.0], "Hf78": [1.44, -1.4, -1.57], "Hf85": [-2.11, -0.44, -1.42], "S25": [-1.45, 0.34, 2.47], "O150": [-0.54, -1.84, -2.19], "O152": [-0.63, 1.39, -2.48], "S37": [1.78, 0.33, 2.41], "O96": [2.03, 0.51, -2.39], "O109": [-0.24, 3.14, -0.73], "O181": [-2.82, 1.49, -1.06], "S22": [0.17, -2.41, 2.4], "O97": [3.37, -0.79, -0.64], "Hf49": [1.19, 2.46, -2.22], "O158": [-2.61, -2.43, -0.8], "H196": [3.04, 1.99, 0.35], "O156": [2.04, -3.02, -0.75], "O189": [3.14, 2.1, -0.59]}}], "charges_tried_and_not_held_with_the_passivant": {"r²SCAN": {"+4": "a hole lay in the stack's own filled states, wholly or in part", "+3": "a hole lay in the stack's own filled states, wholly or in part", "+1": "a hole lay in the stack's own filled states, wholly or in part"}}, "run_times": ["r²SCAN relaxation in our DFT code (198 atoms): 98 s on 16 vCPUs (AMD EPYC).", "search of the defect's forms with the learned potential PET-MAD, 2 runs (197 atoms): 90 to 100 s each on 16 vCPUs (Intel Xeon).", "r²SCAN single point with a search for lower states in our DFT code (198 atoms): 454 s on 16 vCPUs (AMD EPYC).", "r²SCAN rough single points on the proposed forms in our DFT code, 3 runs (197 atoms): 54 to 179 s each on 16 vCPUs (AMD EPYC, AMD EPYC 9755).", "r²SCAN relaxation in our DFT code, 12 runs (197 atoms): 13 to 55 s each on one H100.", "r²SCAN single point with a search for lower states in our DFT code, 3 runs (197 atoms): 16 to 27 s each on one H100.", "HSE06 relaxation in our DFT code (198 atoms): 648 s on 16 vCPUs (AMD EPYC).", "HSE06 single point with a search for lower states in our DFT code (198 atoms): 58 s on one H200.", "HSE06 relaxation in our DFT code, 4 runs (197 atoms): 19 to 45 s each on one H100.", "HSE06 single point with a search for lower states in our DFT code, 4 runs (197 atoms): 52 to 67 s each on one H100.", "HISS single point with a search for lower states in our DFT code, 5 runs (197 to 198 atoms): 80 to 98 s each on one H100.", "TASK single point with a search for lower states in our DFT code, 3 runs (197 atoms): 17 to 31 s each on one H100.", "TASK single point with a search for lower states in our DFT code (198 atoms): 451 s on 16 vCPUs (AMD EPYC)."]}